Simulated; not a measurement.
{"formula": "CsCaPmCl6", "space_group": "P-31c", "property": "relaxed structure and formation energy", "method": {"name": "r²SCAN+rVV10", "program": "our DFT code"}, "notes": ["A learned potential took the relaxation's first steps, and DFT finished it. No distortion of lower symmetry was looked for, except any that an order of spins or orbitals brings, so the crystal may be unstable against one.", "The hull is built from a list of measured and predicted phases of these elements, in the same method. Most of those were relaxed by a learned potential and then loosely by DFT, which in a few left the potential's cell as it was.", "The density takes Pm's mass number as 145.", "The formation energy is relative to bcc Cs, fcc Ca, double hcp Pm and Cl₂ molecules.", "Our list of phases has no other structure of this formula, so none was compared.", "Pm is calculated as trivalent, with its 4f electrons held in the core, so their moment and levels are left out. Its PAW file is pslibrary's, regenerated with an added f projector that was set by agreement with VASP.", "Holding 4f in the core leaves false steps in formation energy from one lanthanide to the next. The energy above the hull mostly cancels these steps. A frozen 4f shell overstates the lanthanides' contraction. In our r²SCAN tests against measured cells, insulators' volumes were typically 2% too large with Pr or Nd and 1 to 2% too small with Dy to Tm, against 0.5% too large with Y, La or Lu.", "Promethium has no stable isotope, so this crystal is radioactive.", "The gap in r²SCAN+rVV10 is usually too narrow, but the 4f levels that are left out, above all Pr's and Tb's, can really lie inside a wide gap, and make the real one narrower still."], "values": {"formation_energy_eV_per_atom": -2.654, "energy_above_hull_meV_per_atom": 66, "band_gap_eV": 5.84, "gap_is_direct": false, "least_direct_gap_eV": 5.87, "density_g_per_cm3": 2.74, "volume_Å3_per_atom": 35.72, "magnetic_order_without_4f_moments": "none", "dimensions_of_bonding": 3, "is_polar": false, "nearest_neighbours_Å": {"Pm–Cl": 2.72, "Ca–Cl": 2.73, "Cs–Cl": 3.44}, "neighbours": {"Cs": "6 Cl at 3.44 Å [CsCl₆ octahedron]", "Ca": "6 Cl at 2.73 Å [CaCl₆ octahedron, angles 81 to 100°]", "Pm": "6 Cl at 2.72 Å [PmCl₆ octahedron, angles 81 to 100°]", "Cl": "1 Pm at 2.72 Å, 1 Ca at 2.73 Å and 1 Cs at 3.44 Å"}, "lowest_mixture_of_other_formulas": [{"formula": "CsCaCl3", "space_group": "Pm-3m", "share_of_atoms": 0.556, "formation_energy_eV_per_atom": -2.691, "structure_is_from": "the Materials Project"}, {"formula": "PmCl3", "space_group": "P6_3/m", "share_of_atoms": 0.444, "formation_energy_eV_per_atom": -2.756, "structure_is_by_analogy": true}], "energy_above_that_mixture_meV_per_atom": 66}, "structure": {"cell": {"a": 7.191, "c": 14.359}, "sites": [["Cs", "2b", 0, 0, 0], ["Ca", "2c", "1/3", "2/3", 0.25], ["Pm", "2d", "2/3", "1/3", 0.25], ["Cl", "12i", 0.0006, 0.3867, 0.641]], "relaxed_in": "r²SCAN+rVV10", "before_relaxation": {"source": "a calculated one from the Alexandria database", "space_group": "P-31c", "cell": {"a": 7.265, "c": 15.145}, "sites": [["Cs", "2b", 0, 0, 0], ["Ca", "2c", "1/3", "2/3", 0.25], ["Pm", "2d", "2/3", "1/3", 0.25], ["Cl", "12i", 0.0025, 0.3833, 0.6471]]}}, "notes_on_the_results": {"notes": ["Through its 6 Cl, Ca shares edges with 3 Pm. Through its 6 Cl, Pm shares edges with 3 Ca. That count leaves out Cs.", "No moments survive from a start with parallel spins.", "The band gap is indirect, from Γ to a point near k = (0.27, 0.27, 0.33). The least direct gap lies at a point near k = (0.67, −0.33, 0.22). Here k is in the reciprocal axes of the conventional cell."], "on_the_method": {"known_error": "On compounds with a large volume per atom in our tests, it missed measured formation enthalpies by 0.06 eV per atom and volumes by 1.7% on average. Its competing phases and elements may have used any of our builds. Put on one zero, their energies agreed within 0.13 meV per atom in nine of ten, but about one magnetic run in fifty ended in another state."}}, "run_times": {"relaxation_and_ground_state": ["The learned potential PET-OMat, first guess at the structure, which DFT may not use (18 atoms): 9 s on 4 vCPUs (AMD EPYC).", "Our DFT code, r²SCAN+rVV10 single point (18 atoms, 32 k-points, spin-polarised): 13 s on 16 vCPUs (Intel Xeon).", "Our DFT code, r²SCAN+rVV10 relaxation, 2 runs (18 atoms): 12 s (75 k-points, 2 steps) and 25 s (32 k-points, 8 steps) on 16 vCPUs (Intel Xeon).", "Our DFT code, r²SCAN+rVV10 single point with band energies, 2 runs (18 atoms, 32 k-points): 9 s (bands at 17 k-points) and 12 s (bands at 29 k-points) on 16 vCPUs (Intel Xeon).", "Together these used 20 vCPU-minutes."]}}